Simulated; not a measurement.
{"title": "Br• breaking the Ge–Ge back bond of (*Ge)₃GeF, on Ge(111), with one F on each top Ge atom", "sort": "a radical's attack on a back bond", "process": "chemical etching, by neutral molecules or atoms in a vacuum, with no ions, light or solvent", "equation": "(*Ge)₃GeF + Br(g) → (*Ge)₂GeBrF + *Ge•", "notation": "A star marks an atom that is bound to the rest of the solid, a dot a dangling bond, and (g) one molecule or atom in the gas.", "surface": "Ge(111), with one F on each top Ge atom. It was made from the H-ended face, with F in place of each H.", "molecules": ["Br, bromine atom"], "series": [{"series": "A radical breaks one of a surface atom's bonds (the surface: Ge(111), with one F on each top Ge atom; the site: 1; the bond: to *Ge (a back bond); the atom's end groups: F; the atom's bonds to the solid: 3; the atom that the radical attacks: the reacting one)", "what_changes": "the etchant", "here": "Br"}, {"series": "A radical breaks one of a surface atom's bonds (the etchant: Br; the atom's end groups: F; the atom's bonds to the solid: 3; the atom that the radical attacks: the reacting one; the kind of bond: one to the solid)", "what_changes": "the surface and its site", "here": "Ge(111), with one F on each top Ge atom; site 1; (*Ge)₃GeF; bond to *Ge (a back bond)"}, {"series": "A radical breaks one of a surface atom's bonds (the etchant: Br; the surface: Ge(111), with one F on each top Ge atom; the site: 1; the atom's end groups at first: F; the atom that the radical attacks: the reacting one; the kind of bond: one to the solid; the earlier steps' gas: F₂)", "what_changes": "the number of earlier steps on that atom", "here": "0, (*Ge)₃GeF, bond to *Ge (a back bond)"}], "method": {"slab": "The slab was cut from the bulk crystal, with 3 bilayers and an H-capped back. The lowest bilayer and its H are held. For this record DFT relaxed all but the 27 held atoms of the slab's 72 (Ge₅₄H₉F₉), in a periodic cell of 12.00 by 12.00 Å at 120° (1.25 nm²) that is 27.5 Å high.", "dft": "Plane-wave PAW DFT, with a cutoff of 570 eV (around which the plane waves fade out), a 2×2 mesh of k-points shifted from Γ by 0.5 and 0.5 of a step, Gaussian smearing of 0.01 eV and a dipole correction. Each gas is one molecule in a box, at the same cutoff. Structures were converged on r²SCAN+rVV10's own forces, to 0.03 eV/Å unless a doubt says otherwise, by our optimiser, in which a learned potential only chooses the next point. Each energy is then a single point with a search for lower electronic states, magnetic ones included. The values in HSE06-D3(BJ), rev-vdW-DF2 and RPBE are such single points on r²SCAN+rVV10's structures, and not those methods' own minima or saddles. RPBE has no dispersion term, so can put a state that dispersion binds, as it does a large adsorbed molecule, far too high.", "search": "Paths were searched with the potential PET-MAD (PET-MAD-S 1.6, learned from r²SCAN without spin), with D3(BJ) added. From 3 choices of reacting atoms it relaxed 104 poses with the bonds half made, tried to climb from 14 of them to saddles, and drove the bonds from 10 other starts, and found 7 paths, repeats included. 4 of the lowest paths were then tried in DFT. The record gives one that runs downhill from the gas if there is one, and otherwise the lowest, preferring those without side reactions. A lower path, or another reaction altogether, may exist. Any barrier between the gas and the path's start wasn't searched for in DFT. Beside those counts, a second search from 29 new starts, with another learned potential, offered DFT two further paths. Paths that begin after some other reaction were refused. The lowest product was also sought by a second search, from new starts. Products with no other broken bond were also sought from every side of the bond. In a further try DFT led the etchant to the bond along 5 open lines, which PET-MAD had helped to choose. On a line, one of the etchant's atoms was held near points 0.2 Å apart while the rest relaxed roughly, and was then let go. Saddles were sought freely from the humps of any line that ended as asked. Of 5 starts, 2 gave the step's new bonds with no other change, and 3 took the etchant to another atom or bond. DFT then repeated 3 refused starts, from this try or the earlier searches, with the same step at any atom that is equivalent by symmetry now counting. That gave no whole path that could be used.", "warnings": "The optimiser's points go through the program's interface for dynamics, which can warn of a trajectory's energy whenever the search jumps to an unrelated structure. A real change of electronic state at a given structure shows against its single point, and is then listed as a doubt."}, "known_errors": ["For five abstractions of H from silanes and germane by H or Br atoms in the gas, whose measured activation energies are 0.03 to 0.22 eV, r²SCAN+rVV10 and HSE06-D3(BJ) gave no barrier, and CCSD(T) on r²SCAN+rVV10's paths was 67% too low, so all missed our mark. The highest step of one atom's removal didn't predict the measured activation energies of eight whole etches of Si and SiO₂, and missed our mark. Three of those, all by halogens or their atoms, had a stage for which no path to a stable product was found, and the other five were off by 0.8 eV on average (about 80%).", "In a random 44 steps with a whole barrier, a harder search from another seed moved that by a mean 0.04 eV (3%), and lowered no highest saddle by over 0.05 eV, but in two it found only a barrier 0.3 or 0.5 eV (5 or 48%) higher. Of 11 with no barrier, it gave a saddle in one. ", "Energies are electronic ones, extrapolated to no smearing, with no zero-point, thermal or entropy terms and no spin–orbit coupling. They hold for this slab and coverage, and the slab's size wasn't varied for this case."], "doubts": ["Semilocal DFT spreads an unpaired electron too widely, which usually lowers a radical's barriers, and can remove them.", "Spin–orbit coupling is left out. It lowers a free halogen atom more than a bound one, so energies from the gas are too low, slightly for Cl and most for I.", "Some of these results are doubtful; see the notes after them."], "reacting_bonds": {"mechanism_searched": "The radical binds to the reacting Ge atom, and the bond parts. An attack on the bond's other atom is another step.", "site_and_mechanism": "directly", "bonds_to_form": ["Ge46–Br73"], "bonds_to_break": ["Ge46–Ge39"]}, "outcome": "No saddle was found, and the barrier is unknown. The atoms were dragged into the product's bonding, and fell out of it when they were let go.", "values": [{"quantity": "barrier", "definition": "No saddle was found, in r²SCAN+rVV10. The other methods didn't test that.", "eV": null}, {"quantity": "reaction energy to the lowest product found"}], "states": {"about": "All of these are r²SCAN+rVV10's, unless a key names another method. An atom's number is its place in the cell, and a bonded neighbour is any atom within about 1.3 times the sum of the covalent radii, which at a saddle can be a mere contact. Energies count from the surface before the step, with any arriving gas far away. Bader's charges are left out where their basins were doubtful, and on a slab with covalent bonds between like atoms, where their signs can mislead. Löwdin's are on another scale, and are too positive by the electrons that their orbitals miss, as their mean shows. Atoms' moments are Hirshfeld's. A slab's gap and edges are those of the whole thin slab at its k-points, surface states and underside included, so they aren't the material's own. Those points omit Γ, so they can overstate even the slab's gap, and serve only to compare states. The dipole is the whole cell's, and is positive where its positive end is on top.", "in_order": [{"state": "the surface before the step", "is": "a minimum", "lengths_Å": {"Ge46–Ge39": 2.43}, "bonded_neighbours_Å": {"Ge39": "Ge54 2.43, Ge46 2.43, Ge48 2.43, Ge30 2.45", "Ge46": "F64 1.73, Ge40 2.43, Ge39 2.43, Ge37 2.43"}, "loewdin_charges_e": {"Ge39": -0.07, "Ge46": 0.65, "mean of all atoms": 0.03}, "gap_eV": {"r²SCAN+rVV10": 1.37, "HSE06-D3(BJ)": 1.73}, "band_edges_from_the_vacuum_eV": {"r²SCAN+rVV10": {"highest_filled": -7.38, "lowest_empty": -6.01}, "HSE06-D3(BJ)": {"highest_filled": -7.7, "lowest_empty": -5.97}}, "dipole_e_Å": -1.93}, {"state": "the arriving gas", "is": "an atom of Br", "bonded_neighbours_Å": {"Br73": "none"}, "loewdin_charges_e": {"Br73": 0.01, "mean of all atoms": 0.01}, "moments_muB": {"molecule": 1.0, "Br73": 1.0}}, {"state": "the path's start", "is": "a minimum", "energy_eV": -1.49, "lengths_Å": {"Ge46–Br73": 2.3, "Ge46–Ge39": 2.47}, "bonded_neighbours_Å": {"Ge39": "Ge48 2.41, Ge30 2.45, Ge54 2.47, Ge46 2.47", "Ge46": "F64 1.82, Br73 2.30, Ge37 2.44, Ge39 2.47, Ge40 2.77", "Br73": "Ge46 2.30"}, "loewdin_charges_e": {"Ge39": -0.06, "Ge46": 0.65, "Br73": -0.06, "mean of all atoms": 0.03}, "gap_eV": {"r²SCAN+rVV10": 0.0, "HSE06-D3(BJ)": 0.0}, "dipole_e_Å": -1.85}, {"state": "the path's end", "is": "no minimum, but the point to which the atoms were dragged", "energy_eV": -1.13, "lengths_Å": {"Ge46–Br73": 2.29, "Ge46–Ge39": 3.12}}]}, "structures": {"about": "Positions in Å of the reacting groups and the atoms that hold them, with the vacuum along +z. The minima and saddles are r²SCAN+rVV10's. The slab is periodic in its plane, so two bonded atoms may be printed a cell apart.", "the path's start": "Ge30 4.01 4.63 11.63; Ge37 1.99 8.10 14.09; Ge39 4.05 4.59 14.08; Ge40 5.81 7.96 14.10; Ge46 3.62 6.72 15.26; Ge48 6.04 3.45 14.81; Ge54 2.02 3.43 14.84; F64 2.26 5.86 16.12; Br73 4.69 7.36 17.20"}, "notes_on_the_results": {"doubts": ["The program warned of the electronic state or energy of the lowest product (changed spin).", "The program warned of the lowest product in RPBE (changed spin).", "One of the potential's lowest adsorbed complexes reacted as DFT relaxed it, by this step or another, so there may be a way with no barrier.", "In the path's start the total moment doesn't fit the number of electrons, since levels are partly filled over the k-points. That is no true spin state of one reacting site."]}, "run_times": ["r²SCAN+rVV10 relaxation, with the learned potential PET-MAD choosing the steps, 5 runs (72 to 73 atoms): 61 to 2,262 s each on 16 vCPUs (AMD EPYC, Intel Xeon, Intel Xeon 6975P-C).", "r²SCAN+rVV10 single point, with a search for lower electronic states, 7 runs (72 to 73 atoms): 124 to 764 s each on 16 vCPUs (AMD EPYC, AMD EPYC 9755, Intel Xeon 6975P-C).", "search for the step's paths with the learned potential PET-MAD and D3(BJ) (73 atoms): 1,273 s on 16 vCPUs (Intel Xeon).", "starts for a second search with the learned potential PET-MAD and D3(BJ) (73 atoms): 173 s on 8 vCPUs (AMD EPYC).", "searches for saddles and their ends with a learned potential, and not DFT (73 atoms): 120 s on one shared H100.", "single points on a second search's paths with the learned potential PET-MAD and D3(BJ) (73 atoms): 50 s on 4 vCPUs (AMD EPYC).", "r²SCAN+rVV10 relaxation of a molecule in the DFT code, with the learned potential PET-MAD choosing the steps (1 atoms): 313 s on 8 vCPUs (AMD EPYC 9755).", "r²SCAN+rVV10 single point of a molecule in the DFT code, with a search for lower electronic states (1 atoms): 397 s on 8 vCPUs (AMD EPYC 9755).", "r²SCAN+rVV10 search for saddles and their ends in the DFT code, with the learned potential PET-MAD choosing the steps, 3 runs (73 atoms): 12,484 to 28,840 s each on 16 vCPUs (AMD EPYC, AMD EPYC 9755, Intel Xeon 6975P-C).", "search for the lowest product with the learned potential PET-MAD and D3(BJ) (73 atoms): 80 s on 16 vCPUs (Intel Xeon).", "first guesses at the step's saddles with the learned potential PET-MAD and D3(BJ) (73 atoms): 105 s on 16 vCPUs (Intel Xeon).", "relaxations with a learned potential, and not DFT (73 atoms): 36 s on one shared H100.", "checks of the proposed structures with the learned potential PET-MAD and D3(BJ) (73 atoms): 17 s on 8 vCPUs (Intel Xeon).", "rev-vdW-DF2 single point, with a search for lower electronic states, 3 runs (72 to 73 atoms): 89 to 170 s each on 16 vCPUs (AMD EPYC).", "RPBE single point, with a search for lower electronic states, 3 runs (72 to 73 atoms): 75 to 323 s each on 16 vCPUs (AMD EPYC, Intel Xeon).", "HSE06-D3(BJ) single point, with a search for lower electronic states, 2 runs (73 atoms): 26 to 32 s each on one H100.", "rev-vdW-DF2 single point of a molecule in the DFT code, with a search for lower electronic states (1 atoms): 193 s on 8 vCPUs (AMD EPYC 9755).", "RPBE single point of a molecule in the DFT code, with a search for lower electronic states (1 atoms): 119 s on 8 vCPUs (Intel Xeon).", "HSE06-D3(BJ) single point of a molecule in the DFT code, with a search for lower electronic states (1 atoms): 175 s on 8 vCPUs (Intel Xeon).", "HSE06-D3(BJ) single point, with a search for lower electronic states (72 atoms): 1,541 s on 16 vCPUs (Intel Xeon).", "r²SCAN+rVV10 force constants by finite differences in the DFT code (1 atoms): 215 s on 8 vCPUs (AMD EPYC 9755).", "r²SCAN+rVV10 force constants by finite differences in the DFT code, 2 runs (72 to 73 atoms): 671 to 3,468 s each on 16 vCPUs (AMD EPYC, Intel Xeon).", "search for open lines to the bond with the learned potential PET-MAD and D3(BJ) (73 atoms): 879 s on 16 vCPUs (AMD EPYC).", "r²SCAN+rVV10 search for a direct attack in the DFT code, with the learned potential PET-MAD choosing the steps, 8 runs (73 atoms): 1,566 to 4,983 s each on 16 vCPUs (AMD EPYC, AMD EPYC 9755, Intel Xeon, Intel Xeon 6975P-C).", "search for an intact product with the learned potential PET-MAD and D3(BJ) (73 atoms): 186 s on 16 vCPUs (AMD EPYC)."]}